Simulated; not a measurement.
{"formula": "AgCuSe", "space_group": "Cmcm", "property": "band gap", "method": {"name": "HSE06, without phonons or spin–orbit coupling, but for the values that name the coupling", "program": "dft", "known_error": "In our tests on 80 compounds of Cu or Ag, HSE06 missed the measured gap by 0.35 eV on average, and was usually too narrow."}, "notes": ["The change that spin–orbit coupling makes to the gap is from HSE06 made self-consistent with it."], "values": {"band_gap_eV": 0.68, "gap_type": "direct", "valence_top_at": "Γ", "conduction_bottom_at": "Γ", "least_direct_gap_eV": 0.68, "band_gap_with_spin_orbit_eV": 0.69, "least_direct_gap_with_spin_orbit_eV": 0.69}, "structure": {"cell": {"a": 4.073, "b": 7.248, "c": 8.142}, "sites": [["Ag", "4a", 0, 0, 0], ["Cu", "4c", 0, 0.455, 0.25], ["Se", "4c", 0, 0.7855, 0.25]], "relaxed_in": "r²SCAN", "starting_structure": "a calculated one from the Open Quantum Materials Database"}, "ground_state": {"method": "r²SCAN", "program": "dft", "energy_above_hull_meV_per_atom": 42, "band_gap_eV": 0.14, "magnetic_order": "none"}, "notes_on_the_results": {"notes": ["The remaining notes are on the crystal's structure and ground state.", "Another structure of this formula, one from Alexandria in space group C2/m, lies 34 meV per atom below the crystal."]}, "run_times": {"this_property": ["HSE06 single point with band energies, 2 runs (6 atoms, 144 k-points): 21 s (bands at 2 k-points) and 22 s (bands at 4 k-points) on 16 vCPUs (AMD EPYC).", "HSE06 single point (6 atoms, 144 k-points): 15 s on 16 vCPUs (AMD EPYC).", "r²SCAN+SOC single point with band energies (6 atoms, 108 k-points, with a search for the band edges over many further k-points): 9 s on 16 vCPUs (AMD EPYC).", "HSE06+SOC single point with band energies, 2 runs (6 atoms, 144 k-points): 1.9 min (bands at 1 k-point) and 2.4 min (bands at 4 k-points) on 16 vCPUs (AMD EPYC).", "Together these used 87 vCPU-minutes."]}}